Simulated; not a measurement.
{"formula": "Ba2FeTe3", "space_group": "Pnma", "property": "orbital make-up of the electronic states", "method": {"name": "r²SCAN+rVV10, with Löwdin's projections of the states", "program": "our DFT code", "known_error": "In our tests on 61 crystals, our DFT code and VASP agreed within 0.05 eV on a centre and 1 point on a share nine times in ten, but another choice of orbitals often changes a share by 10 to 60% of itself, and typically moves a centre by 0.1 eV, or by 0.3 for an early metal's d and 0.7 for a metal's p."}, "notes": ["Our DFT code projects the states on free atoms' orbitals, made orthogonal by Löwdin's method, and our own script averages over energy, so counts and shares are approximate.", "A shell's centre is the mean energy of the middle 80% of its filled states, over all its element's atoms, and its marks are the means around their 10% and 90% points. Its count includes its share of the bonds, so a formally empty shell has one too.", "Energies are from the valence-band top, and states are counted down to −12 eV, or −17 for Ba 5p, Te 5s and Te 5p. A shell may have gaps between its marks, so its centre is a mean and needn't be a level. Weight in a distant band can pull a mark far out, and the centre too.", "The shares of the highest filled and the lowest empty state are means over any states that are degenerate with them. Those within 0.3 eV can differ, since a flatter band nearby can outweigh that state.", "The rest of the states lies in shells that aren't named, such as most elements' outer s, or in no orbital, as between the atoms. Most metals' empty p shells aren't projected on, so their neighbours' counts and shares take in part of that weight.", "The empty d shell of Ba is projected on for the shares, and not for the counts.", "The d shell of Ba is wide enough to take in part of the neighbours' states, so its weight in the filled states can be too high.", "These states are calculated without spin–orbit coupling, which would split Ba 5p and Te 5p.", "The remaining notes are on the crystal's structure and ground state.", "r²SCAN's large moments can open a gap in a chalcogenide or pnictide of Fe, Co or Ni that is really a metal, as FeSe is, though a real gap may also be over twice as wide.", "r²SCAN+rVV10 can choose the wrong magnetic order, or give one to a crystal that really has none."], "values": {"filled_shells": {"Ba 5p": {"electrons_per_atom": 6.0, "centre_eV": -13.57, "lower_mark_eV": -13.8, "upper_mark_eV": -13.0}, "Fe 3d": {"electrons_per_atom": 6.5, "centre_eV": -3.23, "lower_mark_eV": -4.4, "upper_mark_eV": -0.6}, "Te 5s": {"electrons_per_atom": 1.8, "centre_eV": -10.72, "lower_mark_eV": -11.7, "upper_mark_eV": -10.0}, "Te 5p": {"electrons_per_atom": 5.2, "centre_eV": -2.3, "lower_mark_eV": -4.0, "upper_mark_eV": -1.1}}, "shares_within_0.3_eV_of_the_valence_band_top_percent": {"Fe 3d": 70, "Te 5p": 19, "Ba 5d": 6, "the rest": 4}, "shares_within_0.3_eV_of_the_conduction_band_bottom_percent": {"Fe 3d": 73, "Te 5p": 13, "Ba 5d": 9, "Te 5s": 1, "the rest": 5}, "shares_of_the_highest_filled_state_percent": {"Fe 3d": 67, "Te 5p": 23, "Ba 5d": 4, "the rest": 5}, "shares_of_the_lowest_empty_state_percent": {"Fe 3d": 65, "Ba 5d": 15, "Te 5p": 13, "Te 5s": 1, "the rest": 6}}, "structure": {"cell": {"a": 9.506, "b": 4.733, "c": 18.9}, "sites": [["Ba", "4c", 0.0922, 0.25, 0.2079], ["Ba", "4c", 0.2586, 0.25, 0.9545], ["Fe", "4c", 0.1317, 0.25, 0.6358], ["Te", "4c", 0.1756, 0.25, 0.7745], ["Te", "4c", 0.3737, 0.25, 0.5675], ["Te", "4c", 0.4925, 0.25, 0.1056]], "relaxed_in": "r²SCAN+rVV10", "starting_structure": "a calculated one from the Open Quantum Materials Database"}, "ground_state": {"method": "r²SCAN+rVV10", "program": "our DFT code", "energy_above_hull_meV_per_atom": 46, "magnetic_order": "antiferromagnetic"}, "notes_on_the_results": {"notes": ["The highest energy at which Ba 5p holds most of the states is −13.31 eV, and the next band begins 1.75 eV above that."]}, "run_times": {"this_property": ["Our DFT code, r²SCAN+rVV10 single point with density of states, 2 runs (48 atoms, 3×3×3 k-mesh, 108-point k-mesh for the density of states, spin-polarised): 11 to 12 min each on 16 vCPUs (Intel Xeon).", "Of these, the runs added for the analysis of the shells (methods run: r²SCAN+rVV10) used 3.3 vCPU-hours.", "Of these, the runs added for the analysis of the band edges (methods run: r²SCAN+rVV10) used 2.8 vCPU-hours.", "A calculation may also rest on runs that weren't added for it."]}}